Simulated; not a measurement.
{"formula": "Th6C3N2H", "space_group": "C2/m", "property": "Bader charges", "method": {"name": "r²SCAN, with Bader's analysis of the density", "program": "our DFT code", "known_error": "In our tests on over 100 crystals, our DFT code's and VASP's mean charges of an element differed by 0.01 e in the median, and by about 0.3 e at most, in perchlorates, where our DFT code's match a calculation with all the electrons."}, "notes": ["A Bader charge is not an oxidation state: in a salt it's usually smaller, and in an alloy it also counts how the atoms share the space.", "Our own script averages the atoms' charges, and gives any maximum of the density on a bond between two like atoms of a non-metal or metalloid to those atoms.", "Electrons between the atoms, as in an electride, count as an atom's unless the density has a maximum there.", "The values leave out spin–orbit coupling."], "structure": {"cell": {"a": 6.478, "b": 11.215, "c": 6.407, "beta": 109.77}, "sites": [["Th", "4i", 0.2397, 0, 0.7567], ["Th", "8j", 0.2443, 0.1728, 0.2486], ["C", "2a", 0, 0, 0], ["C", "4g", 0, 0.3299, 0], ["N", "4h", 0, 0.165, 0.5], ["H", "2d", 0, 0.5, 0.5]], "relaxed_in": "r²SCAN", "starting_structure": "a calculated one from the Alexandria database"}, "values": {"mean_charges_e": {"Th": 1.83, "C": -2.14, "N": -1.91, "H": -0.75}, "mean_basin_volumes_Å3": {"Th": 21.8, "C": 16.7, "N": 14.6, "H": 9.1}}, "ground_state": {"method": "r²SCAN", "program": "our DFT code", "energy_above_hull_meV_per_atom": 11, "magnetic_order": "none"}, "run_times": {"this_property": ["Our DFT code, r²SCAN single point with Bader charges (12 atoms, 8×8×8 k-mesh): 60 s on 16 vCPUs (Intel Xeon)."]}}